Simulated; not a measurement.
{"formula": "Rb2KVF6", "space_group": "P-1", "property": "band gap", "method": {"name": "HSE06, without phonons or spin–orbit coupling", "program": "dft", "known_error": "In our tests on 44 magnetic insulators of 3d metals, HSE06 missed the measured gap, mostly an edge of absorption, by 0.7 eV on average, and was usually too wide."}, "notes": ["The least direct gap is taken within one spin.", "Excitations within a partly filled d shell can absorb light far below this gap.", "Coordinates of k are in the reciprocal axes of the conventional cell.", "The remaining notes are on the crystal's structure and ground state.", "r²SCAN+U can choose the wrong magnetic order, or give one to a crystal that really has none.", "With a U, an order of the d orbitals can distort a crystal far more than it really does."], "caution": "The crystal's structure or ground state is in some doubt; see the notes after the results.", "values": {"band_gap_eV": 3.68, "gap_type": "indirect", "valence_top_at": "zone-boundary point k = (0.5, 0, −0.5)", "conduction_bottom_at": "Γ", "least_direct_gap_eV": 3.72, "least_direct_gap_at": "zone-boundary point k = (0.5, 0, −0.5)", "sizes_of_the_largest_moments_within_atomic_spheres_μB": {"V": 1.55}}, "structure": {"cell": {"a": 6.21, "b": 6.213, "c": 6.281, "alpha": 60.96, "beta": 89.97, "gamma": 60.09}, "sites": [["Rb", "2i", 0.2503, 0.5021, 0.7418], ["K", "1a", 0, 0, 0], ["V", "1f", 0.5, 0, 0.5], ["F", "2i", 0.2479, 0.9913, 0.3267], ["F", "2i", 0.2615, 0.436, 0.3074], ["F", "2i", 0.3407, 0.9628, 0.7712]], "relaxed_in": "r²SCAN+U (U = 1 eV on V)", "starting_structure": "a calculated one from the Alexandria database"}, "ground_state": {"method": "r²SCAN+U", "program": "dft", "energy_above_hull_meV_per_atom": 0, "band_gap_eV": 1.85, "magnetic_order": "ferromagnetic", "kind_of_order_is_decided_in_this_method": false}, "notes_on_the_results": {"notes": ["Both edges belong to the majority spin.", "The remaining notes are on the crystal's structure and ground state.", "The crystal's relaxation began in space group I4/m with 10 atoms in the primitive cell, and didn't keep that symmetry.", "The magnetic order is undecided, since the lowest states are too close to rank with confidence."]}, "run_times": {"this_property": ["HSE06 single point with band energies (10 atoms, 48 k-points, bands at 4 k-points, spin-polarised): 2.6 min on 16 vCPUs (Intel Xeon)."]}}